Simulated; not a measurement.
{"property": "migration barrier of a dopant or an impurity", "host": "Mo", "host_structure": "bcc", "guest": "F", "defect": "interstitial F", "definition": "The highest point of the lowest path that was found on which the guest can travel without end in at least one direction, counted from the defect's lowest form (a form is a relaxed local minimum). As for diffusion in equilibrium, the path needn't pass through that form, though a guest that starts there has to get out of it first. The guest may take a host atom's site while that atom stays beside it (within 3.3 Å for the lowest form, unless the path has a lower one, and about 4.7 Å on the way). It leaves out the energy to form the defect, and any trapping at others.", "method": "Plane-wave PAW DFT in our DFT code, on the host's r²SCAN lattice, with the supercell fixed and all atoms free. Forms were relaxed from many starts and joined by climbing-image elastic bands, in r²SCAN at 420 eV, in 128 sites with 2×2×2 k-points. In all it took 16 relaxations and 13 bands in r²SCAN. r²SCAN's barrier is from single points on the deciding structures, at 520 eV with 4×4×4 k-points. It has no spin polarisation. There is no zero-point, thermal, spin–orbit or added dispersion term.", "known_errors": "r²SCAN missed 13 measured barriers of H, C, N and O in elemental metals by 0.18 eV on average (at worst 0.60 too high). No compound was checked. The search can miss a lower form or path. A second one, with other random starts and twice the effort, moved 3 of 97 barriers by over 0.1 eV. VASP, on the same structures, came within 0.02 eV of 18 r²SCAN barriers of closed-shell defects in hosts with a gap, on average, and 0.11 at worst.", "migration_barrier_eV": {"r2SCAN": 0.23}, "r2SCAN_barrier_is_for_travel": "in all three dimensions", "directions": {"about": "These are r²SCAN's as relaxed, and those by extent count from form A. Directions and planes are in the conventional cell, and stand for their equivalents, which together may span more dimensions than one path does. All but the lowest had a lighter search, and so are upper bounds.", "r2SCAN_barriers_by_extent_of_travel_eV": {"in all three dimensions": 0.24}}, "path": {"about": "Structures and energies here are r²SCAN's as relaxed, before the final single points, and energies count from form A. A letter stands for all of a form's copies by symmetry, and a hop may be taken either way. Up to five of the lowest forms are listed, with those on the path. Other atoms than those named may lie well off their sites.", "forms": {"A": {"r2SCAN_energy_eV": 0.0, "is": "F between the sites. Nearest to the guest are 4 Mo at 2.04 Å."}}, "hops": [{"hop": 1, "between": ["A", "A"], "largest_moves": "F by 1.1 Å", "r2SCAN_energies_along_it_eV": [0.0, 0.11, 0.24, 0.11, 0.0], "is_the_highest": true}], "a_sequence_of_hops_that_repeats": [1], "at_the_highest_saddle": "Nearest to the guest are 3 Mo at 1.99 to 2.07 Å and 2 Mo at 2.37 Å."}, "r2SCAN_as_relaxed_by_sites_in_the_supercell_eV": {"128": 0.24}, "structures": {"about": "The cells are the host's r²SCAN ones. The atoms are those within 4.5 Å of the guest, in Å from it, as r²SCAN relaxed them. The saddle needn't lie beside the lowest form.", "space_group": "Im-3m (229)", "conventional_cell_ang": [[3.151, 0.0, 0.0], [0.0, 3.151, 0.0], [0.0, 0.0, 3.151]], "supercell_ang": [[0.0, 12.605, 0.0], [12.605, 0.0, 0.0], [0.0, 0.0, -12.605]], "lowest_form": ["F 0.00 0.00 0.00", "Mo -1.82 0.00 0.92", "Mo 1.82 0.00 0.92", "Mo 0.00 -1.82 -0.93", "Mo 0.00 1.82 -0.93", "Mo 0.00 -1.60 2.41", "Mo 0.00 1.60 2.41", "Mo 1.60 0.00 -2.42", "Mo -1.60 0.00 -2.42", "Mo -1.59 -3.16 0.80", "Mo 1.59 -3.16 0.80", "Mo -1.59 3.16 0.80", "Mo 1.59 3.16 0.80", "Mo 3.16 -1.58 -0.80", "Mo -3.16 -1.58 -0.80", "Mo -3.16 1.59 -0.80", "Mo 3.16 1.59 -0.80", "Mo 1.58 0.00 3.97", "Mo -1.58 0.00 3.97", "Mo 3.18 -1.58 2.38", "Mo -3.18 -1.58 2.38", "Mo 3.18 1.59 2.38", "Mo -3.18 1.59 2.38", "Mo 1.59 -3.18 -2.39", "Mo -1.59 -3.18 -2.39", "Mo 1.59 3.18 -2.39", "Mo -1.59 3.18 -2.39", "Mo 0.00 1.58 -3.98", "Mo 0.00 -1.58 -3.98"], "highest_saddle": ["F 0.00 0.00 0.00", "Mo -1.91 0.42 0.42", "Mo 1.91 0.42 0.42", "Mo 0.00 -1.46 -1.46", "Mo 0.00 -1.29 1.98", "Mo 0.00 1.99 -1.29", "Mo 0.00 1.97 1.97", "Mo 1.59 -2.83 0.33", "Mo -1.59 -2.83 0.33", "Mo -1.59 0.33 -2.83", "Mo 1.59 0.33 -2.83", "Mo 3.16 -1.26 -1.26", "Mo -3.16 -1.26 -1.26", "Mo 1.58 0.35 3.50", "Mo 1.58 3.50 0.35", "Mo -1.58 3.50 0.35", "Mo -1.58 0.35 3.50", "Mo 3.18 -1.24 1.92", "Mo 3.18 1.92 -1.24", "Mo -3.18 -1.24 1.92", "Mo -3.18 1.92 -1.24", "Mo -3.20 1.94 1.94", "Mo 3.20 1.94 1.94", "Mo 1.59 -2.85 -2.85", "Mo -1.59 -2.85 -2.85"]}, "warnings_in_any_run_including_those_set_aside": {"cutoff_below_recommended": "The cutoff of 420 eV is below the recommended 500 eV."}, "run_times": ["a stretch of the search, which is many r²SCAN relaxations and elastic bands, in our DFT code, 2 runs (129 atoms): 5,021 to 6,236 s each on 32 vCPUs (AMD EPYC).", "r²SCAN single point, at the higher cutoff and on the finer mesh, in our DFT code, 2 runs (129 atoms): 129 to 137 s each on 16 vCPUs (AMD EPYC).", "r²SCAN single point, at the higher cutoff and on the finer mesh, in our DFT code, 2 runs (129 atoms): 476 to 569 s each on 32 vCPUs (AMD EPYC)."]}